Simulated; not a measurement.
{"material": "TiIr₃ on ZnO(0001)", "family": "contacts to zinc oxide and gallium oxide", "design": {"semiconductor": "ZnO", "face": "(0001)", "contact": "TiIr3"}, "name": "TiIr₃ on ZnO(0001)", "semiconductor": "ZnO", "semiconductor_face": "(0001)", "contact": "TiIr3", "contact_structure": "relaxed from COD 1523588", "contact_space_group": "Pm-3m", "spin": "none, so any magnetic order is left out", "terminating_element": null, "segregated_element": null, "method": "Periodic cells of alternating semiconductor and contact, each with two interfaces and its own orientation of the contact, which takes the strain. The learned potential PET-MAD chose each cell's endings and arrangement. Our DFT code then relaxed all but the semiconductor's middle in r²SCAN (PAW, 480 eV). A barrier joins r²SCAN's Fermi level to the bulk's HSE06 band edges through the electrostatic potential in that middle, with spin–orbit coupling in the valence edge. It is the named face's, and the interface energy is the mean of that face's and the opposite one's. The interface energy is against the bulk semiconductor and the strained contact, whose strain energy is the learned potential's, at the chemical potentials given, which are in the middle of any range that is left free, and against the pure element for any added atoms. That with no reservoir has each cell at the potentials that favour it least, of those that the two crystals allow. A relaxation has settled once its forces are under 0.12 eV/Å and the next step promises under 0.03 eV, or once they are under 0.35 eV/Å and two steps have gained under 0.03 eV.", "check_against_measurements": {"summary": "This method failed its comparison with measurements on such contacts. Against published electron barriers of 28 contacts on ZnO and β-Ga₂O₃, it was 0.57 eV off (root mean square), and 0.28 eV too low on average. The difference between two contacts was 0.75 eV off, which is worse than the 0.25 eV of predicting none, as it makes barriers vary with the metal far more than measured ones do. Compounds and interface energies are unchecked. That comparison came before the search was made to favour stoichiometric faces, and a rerun of most of its cases was still worse than predicting none. The calculated gaps of ZnO and β-Ga₂O₃ are only 2.50 and 4.19 eV, against a measured 3.35 (as quoted in Allen's thesis, University of Canterbury, 2008) and 4.88 (as quoted by Mock et al., Physical Review B 96, 245205, 2017), so hole barriers are probably too low. So these values are this method's, and aren't known to be a real contact's.", "properties": {}}, "notes": ["on this polar face the barrier is rough, as the potential's slope in the semiconductor's middle is followed in a straight line to the face", "every interface is clean and at 0 K; the search lets the outer 3 to 4 Å of each crystal mix, which for a reactive metal can take up most or all of the contact, as that may be only 11 Å thick", "the search is short and can miss the lowest arrangement, and the barriers have no image lowering or band bending", "the k-mesh is shifted to leave out the zone's centre, so states at a band's very edge aren't sampled; a negative barrier means that the Fermi level lies in the band, and its size is rough", "VASP supplied the band edges' small steps from the k-mesh to the true extrema, and the spin–orbit shift", "in choosing the cells, any more or less O than a stoichiometric face has was priced at whichever end of the semiconductor's range of chemical potentials favours it least", "the search could add or remove outer atoms, so the element that meets the contact needn't be the one that usually ends this face"], "caution": "Some of these results are doubtful; see the notes after them.", "electron_barrier_eV": -0.46, "hole_barrier_eV": 2.95, "hse06_band_gap_eV": 2.5, "interface_energy_J_per_m2": 0.09, "interface_energy_with_no_reservoir_J_per_m2": 1.94, "values_are": "means over the cells", "cells_without_a_result": 0, "barrier_standard_error_eV": 0.48, "barrier_standard_error_is": "from these cells' scatter", "chemical_potentials_against_the_elements_eV": {"Zn": -1.64, "O": -1.64, "Ti": -1.57, "Ir": -0.52}, "cells": [{"contact_face": "(100)", "contact_strains_percent": [3.0, -0.9], "area_angstrom2": 45.4, "formula": "Ir25O50Ti13Zn47", "electron_barrier_eV": 0.02, "hole_barrier_eV": 2.48, "interface_energy_J_per_m2": -0.36, "rough_electron_barrier_at_the_opposite_face_eV": -0.66, "k_mesh": [6, 4, 1], "largest_force_eV_per_angstrom": 0.111, "relaxation_settled": true, "thickest_mixed_layer_angstrom": 2.6, "contact_atoms": 38, "contact_atoms_over_3.6_angstrom_from_the_semiconductors": 17, "structure_from_the_learned_potential": {"lattice_angstrom": [[0.0, 5.61, 0.0], [-8.097, -2.805, 0.0], [2.151, 1.213, 37.531]], "species": ["Ir", "Ir", "Ir", "Ir", "Ir", "Ir", "Zn", "Ti", "Ti", "Ti", "Ir", "O", "O", "O", "O", "O", "Zn", "Zn", "Zn", "Zn", "Ti", "O", "O", "O", "O", "O", "Zn", "Zn", "Zn", "Zn", "Zn", "O", "O", "O", "O", "O", "Zn", "Zn", "Zn", "Zn", "Zn", "O", "O", "O", "O", "O", "Zn", "Zn", "Zn", "Zn", "Zn", "O", "O", "O", "O", "O", "Zn", "Zn", "Zn", "Zn", "Zn", "O", "O", "O", "O", "O", "Zn", "Zn", "Zn", "Zn", "Zn", "O", "O", "O", "O", "O", "Zn", "Zn", "Zn", "Zn", "Zn", "O", "O", "O", "O", "O", "Zn", "Zn", "Zn", "Zn", "Zn", "O", "O", "O", "O", "O", "Zn", "Zn", "Zn", "Zn", "Zn", "O", "O", "O", "O", "O", "Ti", "Ti", "Ti", "Zn", "Zn", "Ir", "Ir", "Ir", "Ir", "Ir", "Ir", "Ti", "Ti", "Ti", "Ir", "Ir", "Ir", "Ir", "Ir", "Ir", "Ir", "Ir", "Ir", "Ti", "Ti", "Ti", "Ir", "Ir", "Ir"], "cartesian_positions_angstrom": [[-3.259, 2.376, -14.279], [-0.582, 2.348, -14.242], [-5.947, 2.27, -14.234], [-3.25, -0.458, -14.199], [-0.62, 5.094, -14.164], [-5.96, -0.45, -14.134], [-7.229, -1.987, -12.595], [-1.995, 1.073, -12.524], [-4.325, 3.718, -12.455], [-7.493, 0.8, -12.359], [-4.617, 1.017, -12.284], [-0.956, 3.061, -11.175], [-7.474, 2.924, -10.72], [-3.594, 3.77, -10.668], [-1.818, 0.787, -10.591], [-6.771, -0.07, -10.47], [-1.796, 4.491, -10.182], [-3.506, 1.826, -10.117], [-6.005, 1.837, -10.125], [-4.809, -0.418, -10.096], [-0.13, 1.694, -10.058], [-1.614, 4.63, -8.212], [-4.861, -0.868, -8.178], [-0.06, 1.821, -8.18], [-3.246, 1.887, -8.169], [-6.412, 1.884, -8.18], [-6.466, 0.029, -7.506], [-3.204, 0.013, -7.507], [-4.838, 2.881, -7.5], [-8.075, 2.684, -7.522], [-1.686, 2.816, -7.457], [-6.493, -0.0, -5.562], [-3.232, 0.002, -5.555], [-4.857, 2.82, -5.548], [0.001, -0.009, -5.578], [-1.616, 2.802, -5.532], [0.002, 1.852, -4.888], [-4.86, -0.922, -4.89], [-6.472, 1.872, -4.891], [-1.617, 4.679, -4.882], [-3.25, 1.869, -4.885], [0.0, 1.87, -2.929], [-4.858, -0.935, -2.929], [-6.478, 1.87, -2.929], [-1.619, 4.675, -2.929], [-3.239, 1.87, -2.929], [-6.478, 0.0, -2.296], [-3.239, 0.0, -2.296], [-4.858, 2.805, -2.296], [0.0, 0.0, -2.296], [-1.619, 2.805, -2.296], [-6.478, 0.0, -0.316], [-3.239, 0.0, -0.316], [-4.858, 2.805, -0.316], [0.0, 0.0, -0.316], [-1.619, 2.805, -0.316], [0.0, 1.87, 0.316], [-4.858, -0.935, 0.316], [-6.478, 1.87, 0.316], [-1.619, 4.675, 0.316], [-3.239, 1.87, 0.316], [0.0, 1.87, 2.296], [-4.858, -0.935, 2.296], [-6.478, 1.87, 2.296], [-1.619, 4.675, 2.296], [-3.239, 1.87, 2.296], [-6.478, 0.0, 2.929], [-3.239, 0.0, 2.929], [-4.858, 2.805, 2.929], [0.0, 0.0, 2.929], [-1.619, 2.805, 2.929], [-6.482, -0.008, 4.916], [-3.235, 0.001, 4.914], [-4.854, 2.799, 4.917], [-0.006, 0.003, 4.915], [-1.619, 2.809, 4.918], [-0.007, 1.867, 5.53], [-4.854, -0.936, 5.508], [-6.484, 1.867, 5.503], [-1.621, 4.676, 5.53], [-3.232, 1.866, 5.525], [-6.49, 1.861, 7.497], [-4.846, -0.938, 7.504], [-1.621, 4.685, 7.529], [-3.223, 1.861, 7.524], [-0.015, 1.865, 7.53], [-4.864, 2.792, 8.06], [-6.473, -0.011, 8.078], [-8.092, 2.797, 8.123], [-1.623, 2.823, 8.129], [-3.243, -0.005, 8.135], [-4.873, 2.765, 10.042], [-6.469, -0.039, 10.069], [-8.061, 2.802, 10.137], [-1.63, 2.873, 10.146], [-3.27, -0.002, 10.154], [-0.012, 1.88, 10.641], [-3.258, 1.886, 10.666], [-4.868, -0.997, 10.677], [-6.459, 1.821, 10.682], [-1.614, 4.738, 10.792], [-5.24, -1.455, 12.614], [-0.071, 2.203, 12.653], [-3.262, 2.234, 12.653], [-1.531, -0.124, 12.66], [-6.171, 1.398, 12.654], [-1.698, 1.651, 13.466], [-6.484, -0.378, 13.464], [-4.936, 2.504, 13.681], [-7.945, 2.15, 13.981], [-2.675, -0.887, 14.037], [-6.504, -2.038, 15.622], [-3.836, 0.756, 15.669], [-1.132, 3.488, 15.727], [-6.497, 0.727, 15.722], [-1.125, 0.764, 15.781], [-3.842, 3.479, 15.782], [-2.452, -0.682, 17.551], [-7.87, -0.649, 17.577], [-5.181, 2.126, 17.597], [-2.503, 2.094, 17.579], [-7.856, 2.132, 17.555], [-5.171, -0.682, 17.54], [-1.122, 0.712, 19.493], [-6.516, 0.726, 19.507], [-3.825, 3.535, 19.503], [-3.828, 0.71, 19.515], [-1.124, 3.53, 19.499], [-6.512, -2.067, 19.484], [-2.512, -0.66, 21.364], [-7.869, -0.7, 21.3], [-5.147, 2.157, 21.368], [-2.473, 2.104, 21.414], [-7.863, 2.137, 21.42], [-5.185, -0.688, 21.464]]}, "structure_relaxed_in_r2scan": {"lattice_angstrom": [[0.0, 5.61, 0.0], [-8.097, -2.805, 0.0], [2.179, 1.254, 37.549]], "species": ["Ir", "Ir", "Ir", "Ir", "Ir", "Ir", "Zn", "Ti", "Ti", "Ti", "Ir", "O", "O", "O", "O", "O", "Zn", "Zn", "Zn", "Zn", "Ti", "O", "O", "O", "O", "O", "Zn", "Zn", "Zn", "Zn", "Zn", "O", "O", "O", "O", "O", "Zn", "Zn", "Zn", "Zn", "Zn", "O", "O", "O", "O", "O", "Zn", "Zn", "Zn", "Zn", "Zn", "O", "O", "O", "O", "O", "Zn", "Zn", "Zn", "Zn", "Zn", "O", "O", "O", "O", "O", "Zn", "Zn", "Zn", "Zn", "Zn", "O", "O", "O", "O", "O", "Zn", "Zn", "Zn", "Zn", "Zn", "O", "O", "O", "O", "O", "Zn", "Zn", "Zn", "Zn", "Zn", "O", "O", "O", "O", "O", "Zn", "Zn", "Zn", "Zn", "Zn", "O", "O", "O", "O", "O", "Ti", "Ti", "Ti", "Zn", "Zn", "Ir", "Ir", "Ir", "Ir", "Ir", "Ir", "Ti", "Ti", "Ti", "Ir", "Ir", "Ir", "Ir", "Ir", "Ir", "Ir", "Ir", "Ir", "Ti", "Ti", "Ti", "Ir", "Ir", "Ir"], "cartesian_positions_angstrom": [[-3.288, 2.347, -14.259], [-0.608, 2.302, -14.238], [-5.982, 2.228, -14.255], [-3.275, -0.524, -14.23], [-0.639, 5.037, -14.218], [-5.976, -0.491, -14.174], [-7.28, -2.019, -12.628], [-2.042, 0.96, -12.569], [-4.368, 3.678, -12.462], [-7.522, 0.766, -12.375], [-4.659, 0.971, -12.299], [-0.894, 3.182, -11.107], [-7.401, 3.024, -10.685], [-3.576, 3.76, -10.67], [-1.768, 0.842, -10.623], [-6.724, -0.031, -10.482], [-1.824, 4.552, -10.164], [-3.496, 1.819, -10.168], [-5.991, 1.853, -10.14], [-4.784, -0.424, -10.089], [-0.103, 1.75, -10.058], [-1.626, 4.65, -8.193], [-4.861, -0.874, -8.159], [-0.056, 1.847, -8.172], [-3.244, 1.889, -8.18], [-6.42, 1.892, -8.169], [-6.463, 0.041, -7.505], [-3.218, 0.029, -7.504], [-4.834, 2.869, -7.512], [-8.078, 2.711, -7.528], [-1.69, 2.825, -7.465], [-6.494, 0.003, -5.554], [-3.234, 0.006, -5.546], [-4.857, 2.82, -5.546], [-0.001, -0.004, -5.574], [-1.62, 2.806, -5.53], [-0.001, 1.858, -4.895], [-4.862, -0.922, -4.896], [-6.474, 1.878, -4.898], [-1.618, 4.683, -4.89], [-3.25, 1.874, -4.889], [0.0, 1.87, -2.929], [-4.858, -0.935, -2.929], [-6.478, 1.87, -2.929], [-1.619, 4.675, -2.929], [-3.239, 1.87, -2.929], [-6.478, 0.0, -2.296], [-3.239, 0.0, -2.296], [-4.858, 2.805, -2.296], [0.0, 0.0, -2.296], [-1.619, 2.805, -2.296], [-6.478, 0.0, -0.316], [-3.239, 0.0, -0.316], [-4.858, 2.805, -0.316], [0.0, 0.0, -0.316], [-1.619, 2.805, -0.316], [0.0, 1.87, 0.316], [-4.858, -0.935, 0.316], [-6.478, 1.87, 0.316], [-1.619, 4.675, 0.316], [-3.239, 1.87, 0.316], [0.0, 1.87, 2.296], [-4.858, -0.935, 2.296], [-6.478, 1.87, 2.296], [-1.619, 4.675, 2.296], [-3.239, 1.87, 2.296], [-6.478, 0.0, 2.929], [-3.239, 0.0, 2.929], [-4.858, 2.805, 2.929], [0.0, 0.0, 2.929], [-1.619, 2.805, 2.929], [-6.484, -0.009, 4.91], [-3.237, 0.0, 4.907], [-4.855, 2.798, 4.911], [-0.007, 0.002, 4.909], [-1.621, 2.808, 4.913], [-0.009, 1.868, 5.537], [-4.855, -0.936, 5.514], [-6.484, 1.867, 5.506], [-1.623, 4.677, 5.535], [-3.233, 1.865, 5.533], [-6.491, 1.86, 7.486], [-4.847, -0.94, 7.496], [-1.626, 4.686, 7.521], [-3.228, 1.858, 7.52], [-0.018, 1.865, 7.527], [-4.868, 2.792, 8.08], [-6.471, -0.01, 8.092], [-8.093, 2.793, 8.134], [-1.63, 2.825, 8.139], [-3.246, -0.007, 8.157], [-4.881, 2.762, 10.051], [-6.468, -0.039, 10.068], [-8.06, 2.793, 10.129], [-1.643, 2.876, 10.137], [-3.278, -0.01, 10.16], [-0.018, 1.876, 10.63], [-3.264, 1.882, 10.69], [-4.875, -1.003, 10.718], [-6.462, 1.815, 10.723], [-1.614, 4.736, 10.818], [-5.266, -1.451, 12.635], [-0.089, 2.219, 12.599], [-3.291, 2.197, 12.654], [-1.51, -0.096, 12.652], [-6.231, 1.406, 12.683], [-1.682, 1.69, 13.48], [-6.543, -0.397, 13.492], [-4.942, 2.505, 13.682], [-7.916, 2.159, 13.979], [-2.633, -0.849, 14.066], [-6.503, -2.01, 15.631], [-3.846, 0.747, 15.711], [-1.13, 3.487, 15.717], [-6.468, 0.741, 15.738], [-1.134, 0.738, 15.746], [-3.837, 3.48, 15.768], [-2.447, -0.68, 17.624], [-7.879, -0.67, 17.615], [-5.165, 2.145, 17.668], [-2.486, 2.099, 17.561], [-7.848, 2.119, 17.529], [-5.161, -0.685, 17.539], [-1.113, 0.716, 19.489], [-6.52, 0.717, 19.491], [-3.818, 3.535, 19.507], [-3.814, 0.712, 19.511], [-1.115, 3.525, 19.481], [-6.513, -2.072, 19.489], [-2.496, -0.667, 21.375], [-7.866, -0.689, 21.333], [-5.14, 2.129, 21.37], [-2.456, 2.113, 21.386], [-7.872, 2.131, 21.4], [-5.174, -0.686, 21.452]]}}, {"contact_face": "(111)", "contact_strains_percent": [3.0, 3.0], "area_angstrom2": 27.3, "formula": "Ir17O27Ti9Zn27", "electron_barrier_eV": -0.93, "hole_barrier_eV": 3.43, "interface_energy_J_per_m2": 0.55, "rough_electron_barrier_at_the_opposite_face_eV": 1.43, "k_mesh": [6, 6, 1], "largest_force_eV_per_angstrom": 0.086, "relaxation_settled": true, "thickest_mixed_layer_angstrom": 2.4, "contact_atoms": 26, "contact_atoms_over_3.6_angstrom_from_the_semiconductors": 13, "structure_from_the_learned_potential": {"lattice_angstrom": [[0.0, 5.61, 0.0], [-4.858, -2.805, 0.0], [1.676, 3.311, 38.68]], "species": ["Ti", "Ir", "Ir", "Ir", "Ir", "Ti", "Ir", "Ir", "O", "Ti", "Ti", "Zn", "O", "O", "Zn", "Zn", "O", "O", "O", "Zn", "Zn", "Zn", "O", "O", "O", "Zn", "Zn", "Zn", "O", "O", "O", "Zn", "Zn", "Zn", "O", "O", "O", "Zn", "Zn", "Zn", "O", "O", "O", "Zn", "Zn", "Zn", "O", "O", "O", "Zn", "Zn", "Zn", "Zn", "O", "O", "Zn", "Zn", "O", "O", "O", "Zn", "Ti", "O", "Zn", "Ir", "Ti", "Zn", "Ir", "Ir", "Ir", "Ir", "Ti", "Ti", "Ir", "Ir", "Ir", "Ti", "Ir", "Ir", "Ir"], "cartesian_positions_angstrom": [[-4.463, 2.226, -16.747], [-1.975, 3.69, -16.729], [-4.42, -0.545, -16.702], [-2.022, 0.835, -16.669], [-3.651, -2.037, -14.615], [-1.23, 2.249, -14.607], [-3.662, 0.872, -14.429], [-1.211, -0.572, -14.382], [-1.176, 2.027, -12.675], [-2.282, 0.42, -12.342], [-4.409, -1.827, -12.353], [-0.284, 3.804, -12.277], [-3.14, -0.97, -11.269], [-0.818, 0.488, -10.897], [-1.248, 4.396, -9.984], [-0.223, 2.227, -9.954], [-1.619, 4.663, -8.137], [-4.862, -0.929, -8.108], [-3.245, 1.872, -8.142], [-3.222, 0.056, -7.535], [-4.808, 2.785, -7.516], [-1.699, 2.772, -7.472], [-3.234, -0.005, -5.543], [-0.006, 0.006, -5.534], [-1.617, 2.808, -5.508], [0.008, 1.871, -4.914], [-1.62, 4.682, -4.91], [-3.247, 1.863, -4.914], [0.0, 1.87, -2.929], [-1.619, 4.675, -2.929], [-3.239, 1.87, -2.929], [-3.239, 0.0, -2.296], [0.0, 0.0, -2.296], [-1.619, 2.805, -2.296], [-3.239, 0.0, -0.316], [0.0, 0.0, -0.316], [-1.619, 2.805, -0.316], [0.0, 1.87, 0.316], [-1.619, 4.675, 0.316], [-3.239, 1.87, 0.316], [0.0, 1.87, 2.296], [-1.619, 4.675, 2.296], [-3.239, 1.87, 2.296], [-3.239, 0.0, 2.929], [0.0, 0.0, 2.929], [-1.619, 2.805, 2.929], [-3.243, -0.003, 4.934], [-0.004, -0.001, 4.923], [-1.617, 2.801, 4.921], [-0.008, 1.862, 5.519], [-1.618, 4.665, 5.511], [-3.24, 1.876, 5.506], [-1.614, 2.79, 8.131], [-3.24, 1.896, 7.507], [-4.869, -0.953, 7.535], [-3.24, 0.005, 8.023], [-4.878, -2.82, 8.116], [-1.618, 4.647, 7.523], [-3.228, 0.164, 10.001], [-4.861, 2.691, 10.139], [-1.793, 4.651, 11.028], [-3.277, 1.883, 10.809], [-1.645, 2.688, 10.19], [-4.758, -0.941, 10.981], [-3.42, 1.314, 13.143], [-1.124, 2.825, 13.375], [-0.858, 0.023, 13.211], [-3.376, -1.398, 13.113], [-2.755, 2.762, 15.344], [-0.283, 4.167, 15.376], [-0.292, 1.366, 15.367], [-2.762, -0.091, 15.422], [-4.376, 2.77, 17.628], [-1.943, 1.343, 17.567], [-1.94, 4.162, 17.571], [-4.373, -0.048, 17.566], [-1.147, 2.753, 19.751], [-3.554, -1.458, 19.764], [-3.573, 1.352, 19.787], [-1.129, -0.058, 19.786]]}, "structure_relaxed_in_r2scan": {"lattice_angstrom": [[0.0, 5.61, 0.0], [-4.858, -2.805, 0.0], [1.727, 3.274, 38.634]], "species": ["Ti", "Ir", "Ir", "Ir", "Ir", "Ti", "Ir", "Ir", "O", "Ti", "Ti", "Zn", "O", "O", "Zn", "Zn", "O", "O", "O", "Zn", "Zn", "Zn", "O", "O", "O", "Zn", "Zn", "Zn", "O", "O", "O", "Zn", "Zn", "Zn", "O", "O", "O", "Zn", "Zn", "Zn", "O", "O", "O", "Zn", "Zn", "Zn", "O", "O", "O", "Zn", "Zn", "Zn", "Zn", "O", "O", "Zn", "Zn", "O", "O", "O", "Zn", "Ti", "O", "Zn", "Ir", "Ti", "Zn", "Ir", "Ir", "Ir", "Ir", "Ti", "Ti", "Ir", "Ir", "Ir", "Ti", "Ir", "Ir", "Ir"], "cartesian_positions_angstrom": [[-4.458, 2.368, -16.71], [-1.992, 3.77, -16.725], [-4.456, -0.443, -16.67], [-2.016, 0.947, -16.652], [-3.613, -1.844, -14.556], [-1.252, 2.31, -14.557], [-3.687, 1.011, -14.416], [-1.24, -0.549, -14.408], [-1.174, 1.955, -12.658], [-2.367, 0.348, -12.332], [-4.453, -2.073, -12.409], [-0.363, 3.717, -12.235], [-3.352, -1.012, -11.317], [-1.008, 0.467, -10.861], [-1.123, 4.37, -9.943], [-0.211, 2.146, -10.008], [-1.576, 4.643, -8.115], [-4.828, -0.96, -8.133], [-3.219, 1.855, -8.122], [-3.198, 0.031, -7.562], [-4.774, 2.776, -7.5], [-1.653, 2.746, -7.483], [-3.221, -0.017, -5.55], [0.012, -0.005, -5.515], [-1.6, 2.794, -5.506], [0.026, 1.865, -4.916], [-1.608, 4.669, -4.919], [-3.227, 1.848, -4.922], [0.0, 1.87, -2.929], [-1.619, 4.675, -2.929], [-3.239, 1.87, -2.929], [-3.239, 0.0, -2.296], [0.0, 0.0, -2.296], [-1.619, 2.805, -2.296], [-3.239, 0.0, -0.316], [0.0, 0.0, -0.316], [-1.619, 2.805, -0.316], [0.0, 1.87, 0.316], [-1.619, 4.675, 0.316], [-3.239, 1.87, 0.316], [0.0, 1.87, 2.296], [-1.619, 4.675, 2.296], [-3.239, 1.87, 2.296], [-3.239, 0.0, 2.929], [0.0, 0.0, 2.929], [-1.619, 2.805, 2.929], [-3.248, -0.014, 4.929], [-0.013, -0.012, 4.917], [-1.622, 2.791, 4.914], [-0.013, 1.853, 5.53], [-1.624, 4.655, 5.525], [-3.246, 1.867, 5.514], [-1.626, 2.77, 8.162], [-3.252, 1.875, 7.501], [-4.882, -0.973, 7.531], [-3.251, -0.014, 8.052], [-4.889, -2.841, 8.141], [-1.632, 4.627, 7.523], [-3.255, 0.12, 10.017], [-4.885, 2.663, 10.14], [-1.816, 4.615, 11.057], [-3.299, 1.843, 10.818], [-1.672, 2.654, 10.18], [-4.788, -0.998, 10.999], [-3.429, 1.32, 13.144], [-1.081, 2.851, 13.384], [-0.872, 0.054, 13.206], [-3.394, -1.349, 13.113], [-2.748, 2.811, 15.315], [-0.27, 4.226, 15.366], [-0.28, 1.405, 15.364], [-2.732, -0.041, 15.448], [-4.337, 2.818, 17.603], [-1.919, 1.394, 17.558], [-1.907, 4.218, 17.552], [-4.346, 0.001, 17.563], [-1.117, 2.796, 19.753], [-3.523, -1.41, 19.748], [-3.538, 1.402, 19.762], [-1.11, -0.01, 19.759]]}}], "notes_on_the_results": {"notes": ["at electron barriers under 0.37 eV the Fermi level is inside r²SCAN's own conduction band, whose electrons may hold the barrier up", "in all of its cells the two crystals have mixed, so the interface isn't abrupt: the barrier there is that of the mixed layer found, and not of the contact's own crystal and face, and the interface energy includes the heat of that reaction, as far as this thin cell and short search let it go", "the search could add or remove atoms at the chemical potentials given, as if from a reservoir, and the interface energy includes what that gained; had the two crystals been their only source, with pure elements left over, the same cells would give 1.94 J/m², or less if those elements reacted in turn"]}, "run_times": ["structure search with the learned potential PET-MAD, 2 runs (80 to 135 atoms): 340 to 726 s each on 16 vCPUs (AMD EPYC).", "r²SCAN relaxation in our DFT code, 2 runs (80 to 135 atoms): 174 to 400 s each on 16 vCPUs (Intel Xeon).", "r²SCAN single point in our DFT code (135 atoms): 782 s on 16 vCPUs (Intel Xeon).", "r²SCAN single point in our DFT code (80 atoms): 178 s on 16 vCPUs (Intel Xeon)."]}